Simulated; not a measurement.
{"formula": "IrPSe", "space_group": "Pca2_1", "property": "relaxed structure and formation energy", "method": {"name": "r²SCAN", "program": "our DFT code", "known_error": "On compounds other than oxides and halides in our tests, it missed measured formation enthalpies by 0.06 eV per atom and volumes by 1.6% on average. Its competing phases and elements may have used any of our builds. Put on one zero, their energies agreed within 0.13 meV per atom in nine of ten, but about one magnetic run in fifty ended in another state."}, "notes": ["A learned potential took the relaxation's first steps, and DFT finished it. No distortion of lower symmetry was looked for, except any that an order of spins or orbitals brings, so the crystal may be unstable against one.", "The values with spin–orbit coupling rest on a further run, with no atom moved. All the others leave it out. In our tests on six compounds, our DFT code and VASP differed by 0.01 eV per atom on average in the coupling's effect on the formation energy.", "The hull is built from a list of measured and predicted phases of these elements, in the same method. Most of those were relaxed by a learned potential and then loosely by DFT, which in a few left the potential's cell as it was.", "In our tests the cohesive energies of 22 transition metals missed by 0.4 eV per atom on average, and a compound carries its elements' errors in proportion.", "The formation energy is relative to fcc Ir, black P (measured enthalpies usually start from red P or else from white P, which lies higher) and trigonal Se.", "The gap in r²SCAN is typically 20 to 30% too narrow, by our tests."], "values": {"formation_energy_eV_per_atom": -0.759, "energy_above_hull_meV_per_atom": 0, "cohesive_energy_eV_per_atom": 5.1, "band_gap_eV": 1.57, "gap_is_direct": false, "least_direct_gap_eV": 2.28, "density_g_per_cm3": 10.1, "volume_Å3_per_atom": 16.55, "magnetic_order": "none", "formation_energy_with_spin_orbit_eV_per_atom": -0.746, "band_gap_with_spin_orbit_eV": 1.48, "least_direct_gap_with_spin_orbit_eV": 2.15, "dimensions_of_bonding": 3, "is_polar": true, "nearest_neighbours_Å": {"P–Se": 2.33, "Ir–P": 2.34}, "neighbours": {"Ir": "3 P (2 at 2.34 and 1 at 2.35 Å) and 3 Se (1 at 2.52, 1 at 2.54 and 1 at 2.55 Å) [IrP₃Se₃ octahedron, angles 82 to 97°]", "P": "1 Se at 2.33 Å and 3 Ir (2 at 2.34 and 1 at 2.35 Å)", "Se": "1 P at 2.33 Å and 3 Ir (1 at 2.52, 1 at 2.54 and 1 at 2.55 Å)"}, "shortest_distances_of_other_pairs_Å": {"Ir–Ir": 3.98}, "lowest_mixture_of_other_formulas": [{"formula": "IrP2", "space_group": "P2_1/c", "share_of_atoms": 0.5, "formation_energy_eV_per_atom": -0.829, "structure_is_from": "the Materials Project"}, {"formula": "IrSe2", "space_group": "Pnma", "share_of_atoms": 0.5, "formation_energy_eV_per_atom": -0.416, "structure_is_from": "the Materials Project"}], "energy_above_that_mixture_meV_per_atom": -137}, "measured": ["Measured on IrPSe (pyrite-type derivative): density 10.3 g/cm³ (298 K, ordered, X-ray density).", "Measured on IrPSe (pyrite type, P213): density 10.3 g/cm³ (298 K, ordered, X-ray density)."], "structure": {"cell": {"a": 5.826, "b": 5.873, "c": 5.805}, "sites": [["Ir", "4a", 0.0155, 0.2309, 0], ["P", "4a", 0.1163, 0.1258, 0.3775], ["Se", "4a", 0.1135, 0.6405, 0.1059]], "relaxed_in": "r²SCAN", "before_relaxation": {"source": "a calculated one from the Open Quantum Materials Database", "space_group": "Pca2_1", "cell": {"a": 5.858, "b": 5.901, "c": 5.838}, "sites": [["Ir", "4a", 0.0154, 0.2312, 0], ["P", "4a", 0.117, 0.1254, 0.3766], ["Se", "4a", 0.1137, 0.6405, 0.1061]]}}, "notes_on_the_results": {"notes": ["Through its 3 Se, Ir shares corners with 6 Ir (Ir–Se–Ir 114 to 116°). That count leaves out P.", "Another structure of this formula, one built by analogy with a form of CoPSe, in space group Pbca, lies 14 meV per atom above the crystal.", "The relaxed crystal is itself among the listed phases, one from our own calculations.", "No moments survive from a start with parallel spins.", "The band gap is indirect, from a point near k = (0.4, 0.5, 0) to Γ. The least direct gap lies at a point near k = (0.3, 0.5, 0). Here k is in the reciprocal axes of the conventional cell."]}, "run_times": {"relaxation_and_ground_state": ["The learned potential PET-MAD, first guess at the structure, which DFT may not use (12 atoms): 10 s on 4 vCPUs (Intel Xeon).", "Our DFT code, r²SCAN single point, 3 runs (12 atoms): from 6 s (36 k-points) to 16 s (200 k-points) on 4 vCPUs (AMD EPYC), summing to 36 s.", "Our DFT code, r²SCAN relaxation (12 atoms, 54 k-points, 7 steps): 17 s on 4 vCPUs (AMD EPYC).", "Our DFT code, r²SCAN single point with band energies, 2 runs (12 atoms, 54 k-points): 25 s (bands at 55 k-points) and 38 s (bands at 85 k-points) on 4 vCPUs (AMD EPYC).", "Our DFT code, r²SCAN+SOC single point with band energies (12 atoms, 36 k-points, bands at 16 k-points): 20 s on 16 vCPUs (AMD EPYC).", "Together these used 14 vCPU-minutes."]}}